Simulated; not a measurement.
{"formula": "Mg2Si", "space_group": "Fm-3m", "property": "point defect", "of": {"defect": "C on Si's site"}, "method": {"name": "DD-RSH-CAM supercell at one k-point, with the atoms relaxed from where r²SCAN left them after a search in PBEsol, and corrected for its size, with r²SCAN's changes of energy in a larger supercell of 108 atoms", "program": "VASP 6.6.1, with our DFT code for the band gap and the permittivities, and pydefect 0.10.1 for the correction", "known_error": "This sort of defect wasn't checked systematically, but donors' levels deeper than 0.1 eV were 0.4 eV from measured ones on average, and anion vacancies' 0.2 eV; those tests had no larger supercell and no relaxation in the hybrid."}, "notes": ["Charges from +2 to −2 were calculated, in a supercell of 48 atoms whose images lie 11.0 Å apart. There, at one mean-value k-point, away from Γ, VASP relaxed twelve defect structures with PBEsol, and then, with r²SCAN, the best at each charge that the defect held. A relaxation stops, often at its first step in the second functional, once it is predicted to gain under 4 meV more in the first or 8 meV in the second, and that gain is counted. One that runs out of steps may have up to 50 meV left. The size correction (after Kumagai and Oba) uses a static permittivity of 19.7.", "VASP then relaxed the perfect cell and one of the defect's structures in DD-RSH-CAM, on the same lattice. The perfect cell's atoms hardly moved. The valence-band top is the perfect cell's highest level, moved by r²SCAN's step from its k-point to the true top, and the gap of 0.5 eV is DD-RSH-CAM's by our DFT code. DD-RSH-CAM's share of exact exchange falls from 100% at short range to 8% at long range, which is the inverse of the crystal's electronic permittivity, and is half way between at 0.4 Å.", "An electron that might trap itself beside it wasn't sought. Only the nearest neighbours are listed, so longer bonds may be left out."], "caution": "The crystal's structure or ground state is in some doubt; see the notes after the results.", "structure": {"cell": {"a": 6.338}, "sites": [["Mg", "8c", 0.25, 0.25, 0.25], ["Si", "4a", 0, 0, 0]], "relaxed_in": "r²SCAN", "starting_structure": "a measured one from the Crystallography Open Database"}, "values": {"host_band_gap_eV": 0.54, "stable_charges": [0], "transition_levels": []}, "ground_state": {"method": "r²SCAN", "program": "our DFT code", "energy_above_hull_meV_per_atom": 0, "magnetic_order": "none"}, "notes_on_the_results": {"notes": ["With r²SCAN, VASP also relaxed the states that are stable or nearly so in a larger supercell, of 108 atoms whose images lie 14.2 Å apart, and corrected them likewise. That changed their energies by −0.01 eV at 0. DD-RSH-CAM wasn't run in that cell, and its energies at those charges are given the same changes.", "The defect is neutral at every Fermi level, with no level found in the gap. No positive state was found to be stable in the gap. No negative state was found to be stable in the gap.", "Counting from the valence-band top, the study from r²SCAN's energies, in HSE06's gap of 0.6 eV, has no level in the gap.", "At a charge of 0, it has 8 Mg at 2.54 to 2.58 Å, where Si had 8 Mg at 2.74 Å.", "The defect's own relaxation in DD-RSH-CAM gained 0.00 eV at 0.", "The remaining notes are on the crystal's structure and ground state.", "In r²SCAN, a gap as narrow as this crystal's is often half the real one, or less."]}, "run_times": {"this_property": ["Our DFT code, r²SCAN DFPT permittivity and Born charges with their ground state (3 atoms, 6×6×6 k-mesh, 9×9×9 k-mesh for the density and further k-points of its own for the field's response): 15 s on 4 vCPUs (AMD EPYC).", "Our DFT code, RPA@r²SCAN dielectric matrix at one q-point with its ground state (3 atoms, 2×2×2 k-mesh, 571 empty bands, 150 eV screening cutoff): 3 s on 4 vCPUs (AMD EPYC).", "Our DFT code, DD-RSH-CAM single point (3 atoms, 6×6×6 k-mesh): 5 s on 16 vCPUs (AMD EPYC).", "Our DFT code, DD-RSH-CAM's screened stand-in single point with band energies (3 atoms, 6×6×6 k-mesh, bands at 1 k-point): 6 s on 16 vCPUs (AMD EPYC).", "Our DFT code, r²SCAN single point (3 atoms, 5×5×5 k-mesh): 4 s on 4 vCPUs (AMD EPYC).", "Our DFT code, HSE06 single point with band energies (3 atoms, 6×6×6 k-mesh, bands at 1 k-point): 7 s on 16 vCPUs (AMD EPYC).", "Our DFT code, r²SCAN single point with band energies (3 atoms, 7×7×7 k-mesh, bands at 4 k-points): 4 s on 4 vCPUs (AMD EPYC).", "Our DFT code, r²SCAN DFPT Γ-point phonons, permittivity and Born charges with their ground state (3 atoms, 6×6×6 k-mesh, 9×9×9 k-mesh for the density and further k-points of its own for the field's response): 16 s on 4 vCPUs (AMD EPYC).", "pydefect, finite-size charge corrections, 11 runs: 2 to 3 s each on 4 vCPUs (AMD EPYC), summing to 31 s.", "Its runs, timed or not, include those on the perfect crystal, and the semilocal search for the defect's structures."]}}